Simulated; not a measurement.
{"material": "amorphous Ti₀.₈Y₀.₂O₁.₉ on monolayer MoS₂", "family": "amorphous insulators on monolayer channels", "design": {"channel": "MoS2", "host": "Ti", "guest": "Y", "share": 0.2, "nitrogen": 0}, "what": "one cell of amorphous Ti₀.₈Y₀.₂O₁.₉", "formula": "Ti32Y8O76", "method": "Quenched from the melt with the learned potential PET-MAD, which also gave the vibrations, and relaxed with its cell in r²SCAN (our DFT code). The gap with vibrations is from one snapshot, so its difference from the gap at rest is noisy. A gap is at Γ. It passes over one filled level for every 20 anions, and up to as many empty ones that are spread over fewer than ten atoms. The number of empty levels that are passed over is 0 in r²SCAN, 0 in HSE06, and in dielectric-dependent PBE0 0 at rest and 1 in the snapshot. So those four gaps may not all end on the same level. With no empty level passed over in each, and the same filled ones, the gaps would be 3.24, 4.45, 4.95 and 4.74 eV. Our DFT code is version 0.2.0, and VASP is version 6.6.1, in our patched build r10. PET-MAD gives forces in two ways, as the gradient of its energy and by a quicker direct prediction, which needn't agree with it. This cell was quenched with the gradient, and the glasses in the method's own check against measurements with the direct forces. The optical permittivity is from r²SCAN in VASP.", "check_against_measurements": {"summary": "This method failed its check, against 20 barriers for holes by photoemission on MoS₂ and WS₂ of one or more layers. A change of insulator was 1.31 eV off (root mean square), where 0.5 was allowed and predicting no change gives 1.28. The values were 1.0 eV off, and the worst, one each of TiO₂ and ZnO, 2.5 eV. Three changes of channel on silica were 0.95 eV off, against 0.57. Six conduction edges by internal photoemission were from 0.4 eV too low to 1.4 eV too high. These figures are from before hydrogen was tethered to the anions in the melt. The channel's gap, which the barrier for electrons subtracts, is unchecked, as are the density, the permittivity and the bonds.", "properties": {}}, "caveats": ["By our own rule, a cell is partly crystallised if its cations' strongest Bragg peak is over half a perfect crystal's. Glassy ones have 0.15 to 0.4 of it, and some lie between.", "The hybrid's gaps of these glasses can miss those of real films by about 2 eV either way. Silica's is 9.9 eV against a measured 8.9 (Afanas'ev and Stesmans, 2000)."], "quench_ps": 14.7, "partly_crystallised": false, "density_g_cm3": 3.792, "optical_permittivity_zz": 4.484, "gap_ev": {"r2scan": 3.242, "hse06": 4.446, "dielectric_dependent_pbe0": 4.952, "dielectric_dependent_pbe0_with_vibrations": 4.894}, "cations": {"Ti": {"anions_around": 5.406, "median_bond_angstrom": 1.917}, "Y": {"anions_around": 7.25, "median_bond_angstrom": 2.343}}, "largest_force_left_ev_angstrom": 0.035, "structure_from_learned_potential": {"lattice_angstrom": [[11.485, 0.0, 0.0], [0.0, 11.485, 0.0], [0.0, 0.0, 11.485]], "sites_fractional": [["O", 0.0385, 0.8028, 0.1672], ["O", 0.9153, 0.3982, 0.2227], ["O", 0.2026, 0.0337, 0.5161], ["O", 0.9025, 0.4063, 0.8509], ["Ti", 0.2582, 0.9025, 0.6082], ["Ti", 0.0815, 0.6693, 0.4894], ["Ti", 0.9356, 0.3693, 0.5802], ["Ti", 0.6521, 0.3656, 0.3725], ["O", 0.704, 0.0812, 0.6521], ["O", 0.9366, 0.9913, 0.5883], ["O", 0.9832, 0.5086, 0.4415], ["Ti", 0.453, 0.6853, 0.6927], ["O", 0.0053, 0.833, 0.8898], ["O", 0.5444, 0.8599, 0.6668], ["Ti", 0.1564, 0.5243, 0.9421], ["Y", 0.0276, 0.0889, 0.4414], ["Ti", 0.3156, 0.1771, 0.7438], ["O", 0.2114, 0.8809, 0.9825], ["O", 0.9354, 0.7382, 0.4295], ["Ti", 0.9071, 0.0865, 0.0069], ["O", 0.6927, 0.2746, 0.2386], ["Ti", 0.1487, 0.1249, 0.1721], ["O", 0.2105, 0.1179, 0.8736], ["Ti", 0.6558, 0.6259, 0.9031], ["O", 0.2355, 0.5617, 0.8155], ["O", 0.4914, 0.2508, 0.0332], ["Ti", 0.311, 0.0255, 0.3938], ["O", 0.7937, 0.403, 0.4279], ["O", 0.823, 0.1155, 0.4202], ["O", 0.5168, 0.6982, 0.538], ["O", 0.806, 0.6685, 0.807], ["O", 0.0239, 0.2846, 0.4639], ["O", 0.6072, 0.2362, 0.4656], ["Ti", 0.4305, 0.3036, 0.4696], ["O", 0.1989, 0.5701, 0.5423], ["O", 0.901, 0.2457, 0.0016], ["O", 0.4138, 0.9886, 0.2577], ["O", 0.1579, 0.9267, 0.7465], ["O", 0.841, 0.1158, 0.1621], ["Ti", 0.036, 0.3736, 0.3284], ["Ti", 0.9261, 0.8007, 0.2735], ["Ti", 0.7956, 0.02, 0.2826], ["O", 0.5407, 0.69, 0.83], ["Y", 0.8279, 0.7877, 0.5847], ["O", 0.1558, 0.6646, 0.3531], ["O", 0.3778, 0.1676, 0.388], ["O", 0.5982, 0.5898, 0.0494], ["O", 0.6703, 0.472, 0.8518], ["Ti", 0.6763, 0.0929, 0.4869], ["O", 0.5253, 0.0282, 0.5324], ["Ti", 0.5708, 0.1487, 0.9314], ["Ti", 0.8333, 0.5651, 0.3892], ["Y", 0.6797, 0.7008, 0.1808], ["O", 0.7063, 0.2072, 0.8823], ["O", 0.3075, 0.7808, 0.1994], ["O", 0.3082, 0.4006, 0.467], ["O", 0.9436, 0.9543, 0.3304], ["O", 0.5443, 0.4481, 0.4785], ["Ti", 0.8525, 0.8199, 0.8799], ["Ti", 0.5278, 0.0162, 0.6982], ["O", 0.2758, 0.1941, 0.1169], ["Y", 0.5341, 0.4274, 0.1222], ["O", 0.8076, 0.9614, 0.9771], ["Ti", 0.3089, 0.308, 0.9938], ["O", 0.3671, 0.8874, 0.47], ["O", 0.6467, 0.5302, 0.2923], ["O", 0.6101, 0.0604, 0.0749], ["O", 0.5841, 0.9745, 0.872], ["Y", 0.1315, 0.7273, 0.7635], ["O", 0.1855, 0.241, 0.685], ["O", 0.4224, 0.5407, 0.6766], ["O", 0.0272, 0.5906, 0.8772], ["Ti", 0.7637, 0.3581, 0.9034], ["Ti", 0.4463, 0.8392, 0.2298], ["O", 0.4911, 0.3383, 0.2888], ["O", 0.7829, 0.8668, 0.2168], ["Ti", 0.6434, 0.9213, 0.0046], ["O", 0.363, 0.0176, 0.6914], ["O", 0.4039, 0.5821, 0.3409], ["O", 0.8509, 0.6481, 0.2479], ["O", 0.9105, 0.2253, 0.6651], ["Ti", 0.5439, 0.5933, 0.4153], ["Ti", 0.8632, 0.0647, 0.698], ["Y", 0.0449, 0.2647, 0.8176], ["Ti", 0.2566, 0.5377, 0.3842], ["Ti", 0.1821, 0.7791, 0.1029], ["Ti", 0.8265, 0.2933, 0.15], ["O", 0.7278, 0.7642, 0.9882], ["O", 0.1848, 0.6338, 0.0527], ["O", 0.9657, 0.0787, 0.8433], ["O", 0.5422, 0.8343, 0.104], ["Ti", 0.9139, 0.5479, 0.7544], ["O", 0.8161, 0.899, 0.7504], ["O", 0.5524, 0.7672, 0.3317], ["Ti", 0.547, 0.8607, 0.4994], ["O", 0.0564, 0.2179, 0.2556], ["O", 0.1483, 0.3614, 0.9593], ["O", 0.1381, 0.8029, 0.5609], ["O", 0.3402, 0.3116, 0.8372], ["O", 0.6411, 0.0436, 0.3225], ["Ti", 0.1276, 0.983, 0.8888], ["O", 0.1689, 0.4396, 0.2889], ["O", 0.9824, 0.6647, 0.653], ["O", 0.8308, 0.4742, 0.6421], ["O", 0.3991, 0.2618, 0.6154], ["Y", 0.5109, 0.1558, 0.2253], ["O", 0.3549, 0.4404, 0.049], ["O", 0.0562, 0.0525, 0.0537], ["Y", 0.2699, 0.4292, 0.6635], ["O", 0.1825, 0.0265, 0.2922], ["O", 0.317, 0.771, 0.6957], ["O", 0.7323, 0.3885, 0.0579], ["O", 0.7343, 0.642, 0.4794], ["O", 0.7007, 0.8963, 0.4873], ["O", 0.4896, 0.1511, 0.797], ["O", 0.0448, 0.4247, 0.6799]]}, "structure_after_r2scan": {"lattice_angstrom": [[11.373, 0.109, -0.083], [0.109, 11.43, -0.022], [-0.083, -0.022, 11.655]], "sites_fractional": [["O", 0.0429, 0.8176, 0.1711], ["O", 0.9058, 0.4289, 0.2333], ["O", 0.2017, 0.0358, 0.522], ["O", 0.8883, 0.4063, 0.8494], ["Ti", 0.2589, 0.8984, 0.6091], ["Ti", 0.0811, 0.6738, 0.4812], ["Ti", 0.9132, 0.3605, 0.576], ["Ti", 0.6641, 0.3526, 0.3637], ["O", 0.6966, 0.0713, 0.6539], ["O", 0.9341, 0.982, 0.5931], ["O", 0.984, 0.5274, 0.4282], ["Ti", 0.4589, 0.6763, 0.6927], ["O", 0.0064, 0.8261, 0.8894], ["O", 0.5447, 0.8551, 0.6669], ["Ti", 0.1636, 0.5208, 0.9365], ["Y", 0.0192, 0.0908, 0.4574], ["Ti", 0.3093, 0.1684, 0.7498], ["O", 0.2149, 0.8741, 0.9804], ["O", 0.951, 0.7768, 0.4269], ["Ti", 0.9111, 0.0867, 0.9987], ["O", 0.7619, 0.2455, 0.2749], ["Ti", 0.1386, 0.1387, 0.1713], ["O", 0.2175, 0.1135, 0.8767], ["Ti", 0.6569, 0.6246, 0.9153], ["O", 0.2444, 0.5616, 0.8139], ["O", 0.4802, 0.2433, 0.0201], ["Ti", 0.3085, 0.0386, 0.4016], ["O", 0.7999, 0.4022, 0.438], ["O", 0.8153, 0.1036, 0.437], ["O", 0.522, 0.6904, 0.5397], ["O", 0.8036, 0.655, 0.8262], ["O", 0.0159, 0.2885, 0.4541], ["O", 0.609, 0.2362, 0.4649], ["Ti", 0.4424, 0.2967, 0.4879], ["O", 0.1935, 0.5676, 0.5453], ["O", 0.9135, 0.2485, 0.9945], ["O", 0.3934, 0.9894, 0.2621], ["O", 0.1607, 0.921, 0.7496], ["O", 0.8496, 0.1116, 0.1426], ["Ti", 0.0317, 0.3905, 0.331], ["Ti", 0.9263, 0.8248, 0.2739], ["Ti", 0.7902, 0.0491, 0.2771], ["O", 0.5424, 0.6831, 0.833], ["Y", 0.8333, 0.7974, 0.5747], ["O", 0.1667, 0.6704, 0.3573], ["O", 0.3829, 0.1782, 0.3868], ["O", 0.5969, 0.6024, 0.0625], ["O", 0.6492, 0.4588, 0.8969], ["Ti", 0.6655, 0.0799, 0.4821], ["O", 0.5131, 0.0272, 0.5354], ["Ti", 0.5733, 0.143, 0.928], ["Ti", 0.8276, 0.562, 0.3742], ["Y", 0.68, 0.714, 0.1894], ["O", 0.7122, 0.2003, 0.8823], ["O", 0.3087, 0.7696, 0.1896], ["O", 0.3213, 0.4022, 0.4761], ["O", 0.9448, 0.9849, 0.3164], ["O", 0.5508, 0.4395, 0.4684], ["Ti", 0.8516, 0.8133, 0.8809], ["Ti", 0.5291, 0.0125, 0.6983], ["O", 0.2741, 0.1961, 0.1212], ["Y", 0.5392, 0.428, 0.086], ["O", 0.8105, 0.9593, 0.9709], ["Ti", 0.305, 0.3019, 0.9857], ["O", 0.3615, 0.8871, 0.4705], ["O", 0.6639, 0.5316, 0.2988], ["O", 0.6124, 0.0664, 0.0759], ["O", 0.5854, 0.9711, 0.8779], ["Y", 0.1311, 0.7209, 0.7558], ["O", 0.1813, 0.2392, 0.6874], ["O", 0.4296, 0.5312, 0.6753], ["O", 0.0327, 0.5792, 0.8623], ["Ti", 0.7658, 0.3479, 0.9213], ["Ti", 0.4391, 0.8408, 0.2306], ["O", 0.541, 0.3297, 0.249], ["O", 0.7771, 0.8892, 0.2192], ["Ti", 0.6482, 0.9228, 0.0109], ["O", 0.3605, 0.0124, 0.6948], ["O", 0.4084, 0.5784, 0.3461], ["O", 0.8543, 0.6707, 0.2528], ["O", 0.9029, 0.2175, 0.6561], ["Ti", 0.552, 0.5873, 0.4152], ["Ti", 0.8566, 0.0553, 0.7009], ["Y", 0.0338, 0.267, 0.8124], ["Ti", 0.2624, 0.5356, 0.3933], ["Ti", 0.1776, 0.7752, 0.0985], ["Ti", 0.8596, 0.2905, 0.161], ["O", 0.7279, 0.7659, 0.9961], ["O", 0.1674, 0.6288, 0.0518], ["O", 0.9673, 0.0754, 0.8362], ["O", 0.54, 0.8458, 0.1116], ["Ti", 0.9116, 0.5433, 0.7463], ["O", 0.8145, 0.8897, 0.7496], ["O", 0.5453, 0.7686, 0.3335], ["Ti", 0.5357, 0.8543, 0.5017], ["O", 0.0335, 0.2492, 0.2198], ["O", 0.1446, 0.3578, 0.9475], ["O", 0.138, 0.8015, 0.5671], ["O", 0.3395, 0.3088, 0.8337], ["O", 0.6304, 0.0553, 0.3199], ["Ti", 0.1314, 0.9769, 0.8891], ["O", 0.1752, 0.4397, 0.2984], ["O", 0.9701, 0.6666, 0.6507], ["O", 0.8148, 0.4682, 0.6458], ["O", 0.402, 0.2555, 0.6236], ["Y", 0.4861, 0.1524, 0.2067], ["O", 0.3462, 0.4394, 0.0345], ["O", 0.0637, 0.0539, 0.0495], ["Y", 0.2709, 0.4256, 0.6655], ["O", 0.1725, 0.0656, 0.3072], ["O", 0.3217, 0.7638, 0.6918], ["O", 0.7356, 0.362, 0.0787], ["O", 0.7468, 0.6478, 0.4731], ["O", 0.6877, 0.8971, 0.4836], ["O", 0.4894, 0.1457, 0.7963], ["O", 0.0286, 0.4203, 0.6732]]}, "run_times": ["r²SCAN and HSE06 on the channel in our DFT code, 2 runs (3 to 12 atoms): 8 to 30 s each on 16 vCPUs (AMD EPYC, Intel Xeon).", "melt and quench of the film with PET-MAD, 16 runs (128 atoms): 1,854 to 2,181 s each on 4 vCPUs (AMD EPYC).", "relaxation of the sheet on the film with PET-MAD and D3, 16 runs (164 atoms): 467 to 1,077 s each on 4 vCPUs (AMD EPYC).", "r²SCAN+rVV10 relaxation of the stack in our DFT code, 16 runs (164 atoms): 61 to 167 s each on 16 vCPUs (AMD EPYC, Intel Xeon).", "melt, quench and vibrations of the glass with PET-MAD, on its energy's gradient, 6 runs (116 atoms): 3,520 to 4,761 s each on 4 vCPUs (AMD EPYC).", "r²SCAN relaxation of the glass in our DFT code, 6 runs (116 atoms): 169 to 1,050 s each on 16 vCPUs (AMD EPYC, Intel Xeon).", "levels of the glass in our DFT code, once with HSE06 and twice with dielectric-dependent PBE0, 6 runs (116 atoms): 367 to 795 s each on 16 vCPUs (AMD EPYC, Intel Xeon)."]}